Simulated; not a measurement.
{"formula": "CuScSeS", "space_group": "C2/m", "property": "lattice thermal conductivity", "of": {"temperature_K": 300}, "method": {"name": "the phonons' Boltzmann equation with three-phonon, four-phonon and isotope scattering, and wave-like tunnelling between branches, on forces from r²SCAN", "program": "The DFT code, phono3py 4.13 and FourPhonon 1.3, with our own scripts for the force constants", "known_error": "In our test of r²SCAN near 300 K on 44 crystals that are bonded in three dimensions, it lay typically 13% above single crystals' measured values and 50% above polycrystals', and one in ten was off by a factor of 2."}, "notes": ["Se and S are ordered here on sites with like surroundings, over which a real sample may mix them at random. The conductivity is the ordered model's. Scattering by disorder is left out, so the disordered alloy's may be several times lower, above all where it mixes unlike masses.", "The conductivity is a mean over directions, for the perfect lattice as it is at 0 K, whether or not that survives to this temperature.", "The force constants were fitted to the forces in 178 randomly displaced supercells, with Born charges found by perturbation theory with r²SCAN.", "The strongest bonds set the cubic forces' share, which says little of a loosely held atom.", "The carriers' medians are weighted by the heat that each mode carries, and that of the free path needn't be the product of the other two. These medians follow whichever modes still carry the heat, so more scattering can raise them.", "Branches are counted from the lowest at each wavevector.", "The phonons' mesh has 1,350 wavevectors, and a listed mode's share of the heat is that of all its equivalent wavevectors together. The modes nearest Γ also stand for the longer waves that the mesh misses, so their shares, and those of the lowest frequencies, depend on the mesh.", "Tunnelling between branches is in the conductivity, and is left out of the shares of the heat and of the medians.", "Wavevectors q are in the reciprocal axes of the conventional cell.", "The remaining notes are on the crystal's structure and ground state.", "r²SCAN puts Cu's and Ag's filled d levels too high, so such a compound's gap is typically 0.6 to 1.1 eV too narrow, and can close."], "structure": {"cell": {"a": 13.948, "b": 3.779, "c": 6.601, "beta": 115.74}, "sites": [["Cu", "4i", 0.0648, 0, 0.3909], ["Sc", "4i", 0.2534, 0, 0.2649], ["Se", "4i", 0.1269, 0, 0.8069], ["S", "4i", 0.3655, 0, 0.6914]], "relaxed_in": "r²SCAN", "starting_structure": "a calculated one, made by putting other elements into a structure from the Materials Project or the Crystallography Open Database and relaxing it with the learned potential PET-OMat"}, "values": {"conductivity_W_per_m_K": 3.2, "conductivity_by_axis_W_per_m_K": {"a": 2.9, "b": 4.4, "c": 2.6}, "principal_conductivities_W_per_m_K": [2.3, 3.0, 4.4], "isotopically_pure_conductivity_W_per_m_K": 3.2, "conductivity_in_100_nm_grains_W_per_m_K": 1.9, "conductivity_by_axis_within_one_100_nm_grain_W_per_m_K": {"a": 1.5, "b": 2.9, "c": 1.5}, "frequency_below_which_heat_is_carried_in_100_nm_grains_cm-1": {"50%": 54, "90%": 129}, "percent_of_heat_by_the_lowest_three_branches_in_100_nm_grains": 79, "lattice_thermal_diffusivity_mm2_per_s": 1.6, "isochoric_heat_capacity_MJ_per_m3_K": 1.96, "heat_carriers": {"median_free_path_nm": 55, "median_speed_km_per_s": 2.5, "median_lifetime_ps": 19, "percent_of_heat_capacity_that_carries_half_the_heat": 0.38}, "frequency_below_which_heat_is_carried_cm-1": {"50%": 40, "90%": 102}, "percent_of_heat_by_frequency_cm-1": {"0 to 20": 19, "20 to 40": 30, "40 to 60": 26, "60 to 80": 10, "80 to 100": 4, "100 to 120": 3, "120 to 140": 2, "140 to 160": 1, "over 160": 4}, "percent_of_heat_by_branch": {"1": 26, "2": 40, "3": 22, "4": 1, "5": 1, "6": 1, "7 to 24": 10}, "modes_that_carry_the_most_heat": [{"branch": 1, "at": "q = (0, 1/15, 0)", "equivalent_wavevectors": 2, "frequency_cm-1": 14, "speed_km_per_s": 2.4, "lifetime_ps": 360, "percent_of_heat": 5.3}, {"branch": 2, "at": "q = (1/5, 0, 0)", "equivalent_wavevectors": 2, "frequency_cm-1": 13, "speed_km_per_s": 2.5, "lifetime_ps": 410, "percent_of_heat": 5.1}, {"branch": 2, "at": "q = (0, 0, 1/9)", "equivalent_wavevectors": 2, "frequency_cm-1": 16, "speed_km_per_s": 2.6, "lifetime_ps": 230, "percent_of_heat": 3.6}, {"branch": 3, "at": "q = (1/5, 0, 0)", "equivalent_wavevectors": 2, "frequency_cm-1": 28, "speed_km_per_s": 5.3, "lifetime_ps": 46, "percent_of_heat": 2.7}, {"branch": 2, "at": "q = (1/5, 0, −1/9)", "equivalent_wavevectors": 2, "frequency_cm-1": 18, "speed_km_per_s": 2.9, "lifetime_ps": 110, "percent_of_heat": 2.3}, {"branch": 3, "at": "q = (0, 1/15, 0)", "equivalent_wavevectors": 2, "frequency_cm-1": 33, "speed_km_per_s": 5.4, "lifetime_ps": 30, "percent_of_heat": 2.2}, {"branch": 3, "at": "q = (0, 1/15, 1/9)", "equivalent_wavevectors": 4, "frequency_cm-1": 41, "speed_km_per_s": 4.7, "lifetime_ps": 24, "percent_of_heat": 2.1}, {"branch": 3, "at": "q = (1/5, 1/15, 0)", "equivalent_wavevectors": 4, "frequency_cm-1": 40, "speed_km_per_s": 4.8, "lifetime_ps": 22, "percent_of_heat": 2.1}], "heat_capacity_weighted_anharmonic_linewidth_percent_of_frequency": 3.2, "cubic_forces_at_classical_thermal_displacements_percent_of_harmonic": 22, "four_phonon_percent_of_heat_carrying_phonons_scattering": 14, "tunnelling_percent_of_conductivity": 5}, "ground_state": {"method": "r²SCAN", "program": "dft", "energy_above_hull_meV_per_atom": 1, "magnetic_order": "none"}, "notes_on_the_results": {"notes": ["The direction of the lowest principal value lies 13° from the normal to a and b.", "The conductivity would be 17% higher without four-phonon scattering, and 1% lower in the relaxation-time approximation.", "Our own correction for the longest sound waves, which phono3py's mesh samples poorly, gives 16% of the conductivity.", "The grains' walls are taken to scatter every phonon. The conductivity in grains includes 0.15 W/(m K) of tunnelling, which was calculated again with the walls' scattering added to the modes' widths. The values by axis within one grain include tunnelling.", "Tunnelling isn't calculated again for the mean values without four-phonon scattering and with one isotope of each element, but is held at 0.15 W/(m K).", "By the fitted force constants, the lowest optical mode at Γ is 83 cm⁻¹, moving the atoms mostly along b, with 56% of its kinetic energy on Cu and 26% on Se; and the lowest mode of the waves that double the cell, at the zone-boundary point q = (1, 0, 0), is 37 cm⁻¹, moving the atoms mostly along c, with 33% of its kinetic energy on Se, 28% on Cu, 24% on Sc and 15% on S. Under 40 cm⁻¹ the fit can be off by tens of cm⁻¹, and can hide a weak instability. A mode can be low because its atoms are heavy, so these shares needn't show which atom is held most loosely.", "A separate calculation of its harmonic spectrum, by frozen waves, found no imaginary mode at its own wavevectors."]}, "run_times": {"this_property": ["Drawing of randomly displaced supercells: 2 s on 4 vCPUs (AMD EPYC).", "r²SCAN single point, 100 runs: from 7 s (40 atoms, 9 k-points) to 26 s (40 atoms, 32 k-points) on 16 vCPUs (AMD EPYC), summing to 20 min.", "r²SCAN single point, 82 runs: from 14 s (24 atoms, 12 k-points) to 33 s (40 atoms, 2×2×2 k-mesh) on 4 vCPUs (AMD EPYC), summing to 32 min.", "r²SCAN DFPT permittivity and Born charges with their ground state (8 atoms, 144 k-points, further k-points of its own for the field's response): 35 s on 16 vCPUs (AMD EPYC).", "phono3py and FourPhonon, phonon Boltzmann transport with three-phonon scattering and randomly sampled four-phonon processes, after a fit of force constants to given forces (8 atoms, 1,350 three-phonon q-points): 7.4 min on 16 vCPUs (AMD EPYC).", "Together these used 9.7 vCPU-hours."]}}